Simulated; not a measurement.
{"formula": "SbO(AsO4)", "space_group": "C2/c", "property": "lattice thermal conductivity", "of": {"temperature_K": 600}, "method": {"name": "the phonons' Boltzmann equation with three-phonon, four-phonon and isotope scattering, and wave-like tunnelling between branches, on forces from r²SCAN", "program": "The DFT code, phono3py 4.13 and FourPhonon 1.3, with our own scripts for the force constants", "known_error": "In our test of r²SCAN near 300 K on 44 crystals that are bonded in three dimensions, it lay typically 13% above single crystals' measured values and 50% above polycrystals', and one in ten was off by a factor of 2."}, "notes": ["The crystal is taken as perfectly ordered, and any mixing of its elements on one kind of site, as in a solid solution, would usually lower the conductivity, and greatly if their masses differ widely.", "The conductivity is a mean over directions, for the perfect lattice as it is at 0 K, whether or not that survives to this temperature.", "The force constants were fitted to the forces in 100 randomly displaced supercells, with Born charges found by perturbation theory with r²SCAN.", "The strongest bonds set the cubic forces' share, which says little of a loosely held atom.", "The carriers' medians are weighted by the heat that each mode carries, and that of the free path needn't be the product of the other two. These medians follow whichever modes still carry the heat, so more scattering can raise them.", "Branches are counted from the lowest at each wavevector.", "The phonons' mesh has 490 wavevectors, and a listed mode's share of the heat is that of all its equivalent wavevectors together. The modes nearest Γ also stand for the longer waves that the mesh misses, so their shares, and those of the lowest frequencies, depend on the mesh. The four-phonon rates are sampled at random, so the lifetime and share of a mode that is scattered mostly that way can be far off.", "Tunnelling between branches is in the conductivity, and is left out of the shares of the heat and of the medians.", "An element's sites are numbered in the order in which the structure lists them.", "Wavevectors q are in the reciprocal axes of the conventional cell.", "The values leave out spin–orbit coupling.", "The remaining notes are on the crystal's structure and ground state.", "The gap in r²SCAN is typically 20 to 30% too narrow, by our tests."], "values": {"conductivity_W_per_m_K": 4.2, "conductivity_by_axis_W_per_m_K": {"a": 3.6, "b": 3.4, "c": 5.0}, "principal_conductivities_W_per_m_K": [3.4, 3.6, 5.5], "isotopically_pure_conductivity_W_per_m_K": 4.2, "conductivity_in_100_nm_grains_W_per_m_K": 3.3, "conductivity_by_axis_within_one_100_nm_grain_W_per_m_K": {"a": 2.9, "b": 2.6, "c": 4.0}, "frequency_below_which_heat_is_carried_in_100_nm_grains_cm-1": {"50%": 75, "90%": 240}, "percent_of_heat_by_the_lowest_three_branches_in_100_nm_grains": 69, "lattice_thermal_diffusivity_mm2_per_s": 1.5, "isochoric_heat_capacity_MJ_per_m3_K": 2.77, "heat_carriers": {"median_free_path_nm": 20, "median_speed_km_per_s": 3.1, "median_lifetime_ps": 5.8, "percent_of_heat_capacity_that_carries_half_the_heat": 1.0}, "frequency_below_which_heat_is_carried_cm-1": {"50%": 63, "90%": 194}, "percent_of_heat_by_frequency_cm-1": {"0 to 50": 34, "50 to 100": 41, "100 to 150": 11, "150 to 200": 4, "200 to 250": 3, "250 to 300": 2, "over 300": 5}, "percent_of_heat_by_branch": {"1": 23, "2": 32, "3": 20, "4": 6, "5": 1, "6": 3, "7 to 42": 14}, "modes_that_carry_the_most_heat": [{"branch": 2, "at": "q = (0, 0, 1/7)", "equivalent_wavevectors": 2, "frequency_cm-1": 30, "speed_km_per_s": 4.3, "lifetime_ps": 43, "percent_of_heat": 3.3}, {"branch": 3, "at": "q = (0, 0, 1/7)", "equivalent_wavevectors": 2, "frequency_cm-1": 48, "speed_km_per_s": 6.3, "lifetime_ps": 17, "percent_of_heat": 2.8}, {"branch": 3, "at": "q = (0, 1/5, 0)", "equivalent_wavevectors": 2, "frequency_cm-1": 42, "speed_km_per_s": 5.2, "lifetime_ps": 21, "percent_of_heat": 2.7}, {"branch": 3, "at": "q = (1/7, 0, 0)", "equivalent_wavevectors": 2, "frequency_cm-1": 44, "speed_km_per_s": 5.7, "lifetime_ps": 17, "percent_of_heat": 2.4}, {"branch": 2, "at": "q = (1/7, 0, −1/7)", "equivalent_wavevectors": 2, "frequency_cm-1": 24, "speed_km_per_s": 3.7, "lifetime_ps": 29, "percent_of_heat": 1.7}, {"branch": 3, "at": "q = (0, 1/5, 1/7)", "equivalent_wavevectors": 4, "frequency_cm-1": 57, "speed_km_per_s": 5.2, "lifetime_ps": 8.2, "percent_of_heat": 1.7}, {"branch": 3, "at": "q = (1/7, 0, −1/7)", "equivalent_wavevectors": 2, "frequency_cm-1": 48, "speed_km_per_s": 6.3, "lifetime_ps": 9.4, "percent_of_heat": 1.6}, {"branch": 2, "at": "q = (0, 1/5, 1/7)", "equivalent_wavevectors": 4, "frequency_cm-1": 44, "speed_km_per_s": 4.2, "lifetime_ps": 12, "percent_of_heat": 1.6}], "heat_capacity_weighted_anharmonic_linewidth_percent_of_frequency": 3.6, "cubic_forces_at_classical_thermal_displacements_percent_of_harmonic": 21, "four_phonon_percent_of_heat_carrying_phonons_scattering": 26, "tunnelling_percent_of_conductivity": 11}, "structure": {"cell": {"a": 6.75, "b": 8.569, "c": 7.14, "beta": 114.5}, "sites": [["Sb", "4a", 0, 0, 0], ["As", "4e", 0, 0.3209, 0.25], ["O", "4e", 0, 0.9178, 0.25], ["O", "8f", 0.1112, 0.2089, 0.1239], ["O", "8f", 0.1908, 0.4342, 0.4252]], "relaxed_in": "r²SCAN", "starting_structure": "a calculated one from the Open Quantum Materials Database"}, "ground_state": {"method": "r²SCAN", "program": "dft", "energy_above_hull_meV_per_atom": 9, "magnetic_order": "none"}, "notes_on_the_results": {"notes": ["The direction of the lowest principal value lies along b.", "The conductivity would be 35% higher without four-phonon scattering, and unchanged in the relaxation-time approximation.", "Our own correction for the longest sound waves, which phono3py's mesh samples poorly, gives 12% of the conductivity.", "The grains' walls are taken to scatter every phonon. The conductivity in grains includes 0.46 W/(m K) of tunnelling, which was calculated again with the walls' scattering added to the modes' widths. The values by axis within one grain include tunnelling.", "Tunnelling isn't calculated again for the mean values without four-phonon scattering and with one isotope of each element, but is held at 0.46 W/(m K).", "By the fitted force constants, the lowest optical mode at Γ is 71 cm⁻¹, with 79% of its kinetic energy on O (55% on O3 and 19% on O2) and 21% on As; and the lowest mode of the waves that double the cell, at q = (1/2, 1/2, 0), is 57 cm⁻¹, with 52% of its kinetic energy on Sb, 29% on O (13% on O2) and 20% on As. A mode can be low because its atoms are heavy, so these shares needn't show which atom is held most loosely.", "A separate calculation of its harmonic spectrum, by frozen waves, found no imaginary mode at its own wavevectors.", "The remaining notes are on the crystal's structure and ground state.", "The crystal lies 9 meV per atom above another structure of this formula, one from the Materials Project in space group P2_12_12_1."]}, "run_times": {"this_property": ["Drawing of randomly displaced supercells: 2 s on 4 vCPUs (AMD EPYC).", "r²SCAN single point, 76 runs: from 6 s (70 atoms, 4 k-points) to 15 s (70 atoms, 12 k-points) on 16 vCPUs (AMD EPYC), summing to 12 min.", "r²SCAN single point, 28 runs: from 13 s (56 atoms, 4 k-points) to 26 s (42 atoms, 9 k-points) on 4 vCPUs (AMD EPYC), summing to 9.3 min.", "r²SCAN DFPT permittivity and Born charges with their ground state (14 atoms, 100 k-points, further k-points of its own for the field's response): 14 s on 16 vCPUs (AMD EPYC).", "phono3py and FourPhonon, phonon Boltzmann transport with three-phonon scattering and randomly sampled four-phonon processes, after a fit of force constants to given forces (14 atoms, 490 three-phonon q-points): 4.5 min on 16 vCPUs (Intel Xeon).", "Together these used 5.2 vCPU-hours."]}}